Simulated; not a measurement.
{"formula": "Ba6PdP2", "space_group": "C2/m", "property": "electric field gradients and quadrupole couplings", "method": {"name": "r²SCAN+rVV10", "program": "dft", "known_error": "In our tests on 74 crystals, none a known magnet or with a U, 83 quadrupole couplings lay typically 10% from the measured ones, but small ones can be far off, and in four salts with nearly degenerate d orbitals Fe's Mössbauer splittings were mostly 1.6 to 3 times too large."}, "notes": ["The gradients are for atoms at rest. Vzz is the tensor's principal value of largest size. A coupling is the size of eQVzz/h, for the isotope's tabulated quadrupole moment Q (Stone, IAEA, INDC(NDS)-0833, 2021). A site's number counts its element's sites in the structure's order.", "The gradients are those of the magnetic state, whose order, uneven filling of the orbitals or slight distortion can give a site a gradient or an asymmetry that the structure's symmetry forbids. Where it makes a site's atoms differ, the largest is given. An NQR line leaves out the hyperfine field of that order, which would split it."], "caution": "Some of these results are doubtful; see the notes after them.", "structure": {"cell": {"a": 20.62, "b": 4.628, "c": 9.292, "beta": 104.58}, "sites": [["Ba", "4i", 0.1585, 0, 0.0976], ["Ba", "4i", 0.1746, 0, 0.5732], ["Ba", "4i", 0.4908, 0, 0.7576], ["Pd", "2a", 0, 0, 0], ["P", "4i", 0.3339, 0, 0.666]], "relaxed_in": "r²SCAN+rVV10", "starting_structure": "a calculated one from the Alexandria database"}, "values": {"sites": {"Ba1": {"Vzz_1e21_V_per_m2": 8.72, "asymmetry": 0.29, "Vzz_axis": "towards a neighbouring Pd", "isotope": "137Ba", "quadrupole_coupling_size_MHz": 49.8, "highest_NQR_line_MHz": 25.2}, "Ba2": {"Vzz_1e21_V_per_m2": 1.09, "asymmetry": 0.2, "Vzz_axis": "at 50° to its shortest bond (to P)", "isotope": "137Ba", "quadrupole_coupling_size_MHz": 6.2, "highest_NQR_line_MHz": 3.12}, "Ba3": {"Vzz_1e21_V_per_m2": -8.36, "asymmetry": 0.04, "Vzz_axis": "towards a neighbouring P", "isotope": "137Ba", "quadrupole_coupling_size_MHz": 47.7, "highest_NQR_line_MHz": 23.9}, "Pd": {"Vzz_1e21_V_per_m2": null}, "P": {"Vzz_1e21_V_per_m2": 0.84, "asymmetry": 0.08}}}, "ground_state": {"method": "r²SCAN+rVV10", "program": "dft", "energy_above_hull_meV_per_atom": null, "magnetic_order": "antiferromagnetic"}, "notes_on_the_results": {"notes": ["In 10²¹ V/m², Vzz comes out as +3.0 (asymmetry 0.10) at Pd. That isn't given as a value, since it's what is left of large parts that cancel, on which our codes have disagreed.", "At P, a coarser mesh of k-points may change the gradient by up to a quarter, or by 0.04 × 10²¹ V/m² where it is small.", "The remaining notes are on the crystal's structure and ground state.", "Each spin is spread over several atoms or lies between them. The spin density's absolute value adds up to 1.77 μB per formula unit, and the moments within atomic spheres, without their signs, to 0.07. The state that counts as parallel spins has a net moment of 1.00 μB per formula unit, though part of that state's own spin density is opposed, so that its absolute value adds up to 1.96. DFT often gives a metal weak moments that the real one lacks, so this one's may not be real."]}, "run_times": {"this_property": ["r²SCAN+rVV10 single point with electric field gradients, 2 runs (9 atoms, spin-polarised): 25 min (972 k-points) and 38 min (450 k-points) on 16 vCPUs (Intel Xeon).", "r²SCAN+rVV10 single point with electric field gradients (9 atoms, 972 k-points, spin-polarised): 13 min on 32 vCPUs (Intel Xeon).", "Together these used 23 vCPU-hours."]}}